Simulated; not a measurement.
{"formula": "La2Rh3IrGa4", "space_group": "P-4m2", "property": "Mössbauer parameters", "of": {"nucleus": "193Ir"}, "method": {"name": "r²SCAN", "program": "dft", "known_error": "These runs use's own PAW data, which differ from the ground state's."}, "notes": ["Spin–orbit coupling is left out, which can move the gradients at and beside Ir. In our tests it moved some heavy elements' by next to nothing, and Bi's in Bi₂Se₃ by over half."], "values": {"sites": {"Ir": {"isomer_shift_mm_per_s": 0.24, "quadrupole_splitting_mm_per_s": 4.04, "Vzz_1e21_V_per_m2": 26.2, "asymmetry": 0, "Vzz_axis": "along c"}}}, "structure": {"cell": {"a": 4.331, "c": 10.05}, "sites": [["La", "2g", 0, 0.5, 0.2387], ["Rh", "1a", 0, 0, 0], ["Rh", "2g", 0, 0.5, 0.6259], ["Ir", "1b", 0.5, 0.5, 0], ["Ga", "1c", 0.5, 0.5, 0.5], ["Ga", "1d", 0, 0, 0.5], ["Ga", "2g", 0, 0.5, 0.8761]], "relaxed_in": "r²SCAN", "starting_structure": "a calculated one from the Alexandria database"}, "ground_state": {"method": "r²SCAN", "program": "dft", "energy_above_hull_meV_per_atom": 12, "magnetic_order": "none"}, "notes_on_the_results": {"notes": ["The parameters are for atoms at rest. Velocities are for the γ ray of 73 keV. The splitting has the sign of eQVzz, for the ground level's tabulated quadrupole moment Q of +751 mb (Stone, IAEA, INDC(NDS)-0833, 2021).", "By Löwdin's projections in the DFT code, Ir's d orbitals hold 8.09 electrons, and dxy + dx²−y² − (dxz + dyz)/2 − dz² is −0.15, with z along the axis of Vzz. These counts move charge from anions to cations, so they compare only between sites with like neighbours, and to about 0.03 electron. A positive imbalance makes Vzz more positive, but uneven p orbitals, which aren't counted, often outweigh it.", "The isomer shift is against Ir metal, from the density at the nucleus by a straight line that is fitted to the measured shifts of 7 sites. So few sites make the known error itself unsure, and five of them are complex ions, which we calculated in salts of our own choice.", "The remaining notes are on the crystal's structure and ground state.", "Another structure of this formula, one built by analogy with a form of La₂Rh₃IrGe₄, in space group P-4m2 too but with its atoms arranged differently, lies 12 meV per atom below the crystal."]}, "run_times": {"this_property": ["r²SCAN single point with electric field gradients (10 atoms, 2,048 k-points): 2.6 min on 4 vCPUs (Intel Xeon).", "r²SCAN single point with electric field gradients on a coarser k-mesh as a check (10 atoms, 968 k-points): 2.4 min on 4 vCPUs (Intel Xeon).", "r²SCAN single point (10 atoms, 486 k-points): 44 s on 4 vCPUs (AMD EPYC).", "Together these used 23 vCPU-minutes."]}}